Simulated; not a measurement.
{"formula": "K2AtBr", "space_group": "R-3m", "property": "refractive index and optical absorption", "method": {"name": "r²SCAN+rVV10 by independent particles, moved to HSE06's gap, without excitons, local fields, phonons or spin–orbit coupling", "program": "dft", "known_error": "In our tests on 54 crystals with direct gaps over 1.2 eV, it missed the refractive index measured below the gap by 3% on average, while Abbe numbers were about a quarter too high, and absorption near the edge was often only half the measured."}, "notes": ["If p, d or f levels of At form a band edge, spin–orbit coupling mixes them, which can shrink the spread between polarisations.", "The onsets rest on HSE06's gap, which is too narrow in such halides, and leave out excitons, which lower a real edge and so take back part of that error. In our tests on five, that gap lay from 1.5 eV under the measured edge of absorption to 0.3 above it.", "The remaining notes are on the crystal's structure and ground state.", "Nearly all the compounds of At from which the hull is built are copies of like elements' compounds, so a missing competing phase is likelier than usual.", "Spin–orbit coupling, left out unless a result names it, is strong in At. In our r²SCAN tests it raised four astatides' formation energies by 0.2 eV per At atom, lowered KAtF₄'s by as much, and narrowed the astatides' gaps by up to 0.9 eV.", "The gap in r²SCAN+rVV10 is typically 20 to 30% too narrow, by our tests.", "With spin–orbit coupling a gap in r²SCAN+rVV10 is usually too narrow, so it needn't be nearer the real one than the gap without."], "caution": "Some of these results are doubtful; see the notes after them.", "structure": {"cell": {"a": 4.84, "c": 23.853}, "sites": [["K", "6c", 0, 0, 0.2417], ["At", "3a", 0, 0, 0], ["Br", "3b", 0, 0, 0.5]], "relaxed_in": "r²SCAN+rVV10", "starting_structure": "a guess, made by putting other elements into another crystal's structure, with its cell estimated from like compounds, by learned potentials and a fit to DFT's volumes"}, "values": {"refractive_index_at_long_wavelengths": 1.73, "electronic_permittivity": 3.01, "refractive_index_at_589_nm": 1.78, "birefringence_at_long_wavelengths": 0.002, "birefringence_at_589_nm": 0.001, "abbe_number": 25, "onset_of_direct_absorption_at_1_per_μm_eV": 4.11, "onset_above_band_gap_eV": 0.05, "onset_of_direct_absorption_at_10_per_μm_eV": 5.58, "direct_absorption_at_589_nm_per_μm": 0, "efficiency_of_an_ideal_solar_cell_0.5_μm_thick_by_direct_absorption_percent": 0.0}, "ground_state": {"method": "r²SCAN+rVV10", "program": "dft", "energy_above_hull_meV_per_atom": 11, "magnetic_order": "none"}, "notes_on_the_results": {"notes": ["Every transition is moved up by 0.43 eV, which makes the least direct gap 4.06 eV, as in HSE06. That is also its band gap.", "The transition across r²SCAN+rVV10's least direct gap, at Γ, is allowed: its Kane energy 2|p|²/m is 3.44 eV, as a mean over polarisations (5.2 across c and 0.00 along c). That is summed over the 2 transitions within about 0.03 eV of the lowest.", "Some polarisation reaches 1 per μm at 4.08 eV, and at 4.62 eV all of them do, a spread of 0.53 eV. By axis, it is first reached at 4.08 eV across c and 4.62 eV along c.", "Up to 11 eV, the mean ε₂, smoothed by 0.1 eV, has peaks of 4.9 at 6.6 eV and 4.8 at 8.9 eV.", "Spin–orbit coupling, which is left out, narrows the least direct gap by 0.91 eV, and may move the onsets by as much. A solar cell's efficiency could be far from this one."]}, "run_times": {"this_property": ["HSE06 single point (4 atoms, 32 k-points): 6 s on 16 vCPUs (Intel Xeon).", "r²SCAN+rVV10 single point with independent-particle optics, 2 runs (4 atoms, 108 k-points): 19 s (1 k-point for the optics, 13 empty bands) and 43 s (28 empty bands, k·p interpolation between the k-points) on 4 vCPUs (Intel Xeon).", "Together these used 5.7 vCPU-minutes."]}}